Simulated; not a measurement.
{"formula": "CsRb2GaO3", "space_group": "C2/m", "property": "refractive index and optical absorption", "method": {"name": "r²SCAN by independent particles, moved to HSE06's gap, without excitons, local fields, phonons or spin–orbit coupling", "program": "dft", "known_error": "In our tests on 54 crystals with direct gaps over 1.2 eV, it missed the refractive index measured below the gap by 3% on average, while Abbe numbers were about a quarter too high, and absorption near the edge was often only half the measured."}, "notes": ["The remaining notes are on the crystal's structure and ground state.", "The gap in r²SCAN is typically 20 to 30% too narrow, by our tests."], "values": {"refractive_index_at_long_wavelengths": 1.73, "electronic_permittivity": 3.0, "refractive_index_at_589_nm": 1.76, "refractive_index_at_589_nm_by_polarisation": {"at 32° from c": 1.74, "along b": 1.77, "at 45° from a": 1.78}, "birefringence_at_long_wavelengths": 0.031, "birefringence_at_589_nm": 0.034, "abbe_number": 33, "onset_of_direct_absorption_at_1_per_μm_eV": 4.44, "onset_above_band_gap_eV": 0.32, "onset_of_direct_absorption_at_10_per_μm_eV": 5.27, "direct_absorption_at_589_nm_per_μm": 0, "efficiency_of_an_ideal_solar_cell_0.5_μm_thick_by_direct_absorption_percent": 0.0}, "structure": {"cell": {"a": 7.437, "b": 11.837, "c": 6.921, "beta": 103.51}, "sites": [["Cs", "4g", 0, 0.193, 0], ["Rb", "4h", 0, 0.2579, 0.5], ["Rb", "4i", 0.3762, 0, 0.1595], ["Ga", "4i", 0.1662, 0, 0.6413], ["O", "4i", 0.0928, 0, 0.3549], ["O", "8j", 0.2116, 0.3722, 0.2474]], "relaxed_in": "r²SCAN", "starting_structure": "a calculated one, made by putting other elements into a structure from the Materials Project or the Crystallography Open Database and relaxing it with the learned potential PET-OMat"}, "ground_state": {"method": "r²SCAN", "program": "dft", "energy_above_hull_meV_per_atom": 0, "magnetic_order": "none"}, "notes_on_the_results": {"notes": ["Every transition is moved up by 0.89 eV, which makes the least direct gap 4.13 eV, as in HSE06. That is also its band gap.", "The transition across r²SCAN's least direct gap, at Γ, is forbidden or nearly so: its Kane energy 2|p|²/m is under 0.01 eV. The first transition at that point whose mean Kane energy is 1 eV or more lies 0.30 eV higher.", "Direct absorption that is under 1 per μm, but can still matter in a thick piece, begins at the least direct gap of 4.13 eV.", "Some polarisation reaches 1 per μm at 4.42 eV, and at 4.58 eV all of them do, a spread of 0.16 eV. The first polarisation lies at 27° from a and the last at 16° from c, 87° apart.", "Up to 11 eV, the mean ε₂, smoothed by 0.1 eV, has peaks of 1.6 at 5.8 eV and 2.4 at 8.1 eV.", "The onsets share the error of HSE06's gap. In our tests on crystals other than halides to which it gave 4 to 6 eV, HSE06 missed 14 measured band gaps by 0.4 eV on average, nearly always too narrow, and 28 edges of absorption by as much, either way."]}, "run_times": {"this_property": ["HSE06 single point with band energies (14 atoms, 3×3×3 k-mesh, bands at 5 k-points): 24 s on 16 vCPUs (Intel Xeon).", "r²SCAN single point with independent-particle optics (14 atoms, 60 k-points, 30-point k-mesh for the optics, 115 bands, k·p interpolation between the k-points): 1.8 min on 4 vCPUs (Intel Xeon).", "r²SCAN single point with independent-particle optics (14 atoms, 60 k-points, 1 k-point for the optics, 27 empty bands): 28 s on 4 vCPUs (Intel Xeon).", "Together these used 16 vCPU-minutes."]}}